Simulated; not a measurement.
{"formula": "LaFeGe2", "space_group": "P-1", "property": "magnetic moments under pressure", "method": {"name": "r²SCAN, from cells of slightly less and more volume with the shape and atoms relaxed, at 0 K", "program": "dft", "known_error": "In our tests of r²SCAN on three strongly magnetic metals, the net moment's fall with pressure was within 12% of the measured one in two of them, but three times too small in YFe₂, and in 29 crystals whose d ln m/d ln V was 1 or more, another meta-GGA found no magnetic order in half, and typically differed by a factor of two in the rest."}, "notes": ["The remaining notes are on the crystal's structure and ground state.", "r²SCAN puts the magnetic metals Cr, Fe and Co too low in energy beside many of their compounds, so one that has been made can seem unstable, most of all where that element is among its competing phases.", "r²SCAN can give a metal moments that are too large, or that the real one lacks, and can choose the wrong order."], "caution": "The crystal's structure or ground state is in some doubt; see the notes after the results.", "values": {"log_moment_slope_with_log_volume": 1.0, "hydrostatic_bulk_modulus_GPa": 84.5}, "structure": {"cell": {"a": 4.325, "b": 4.47, "c": 8.644, "alpha": 104.26, "beta": 90.07, "gamma": 90.22}, "sites": [["La", "2i", 0.2481, 0.1146, 0.2102], ["Fe", "2i", 0.223, 0.361, 0.6245], ["Ge", "2i", 0.2462, 0.4506, 0.9091], ["Ge", "2i", 0.27, 0.786, 0.5003]], "relaxed_in": "r²SCAN", "starting_structure": "a guess, made by putting other elements into another crystal's structure, and relaxing or resizing it with learned potentials"}, "ground_state": {"method": "r²SCAN", "program": "dft", "energy_above_hull_meV_per_atom": 45, "magnetic_order": "antiferromagnetic"}, "notes_on_the_results": {"notes": ["With 2% less and more volume (steps of 0.02 in ln V), and the shape and atoms relaxed, in the same magnetic order, the pressure changes by +1.76 and −1.62 GPa, which is a bulk modulus of 84.5 GPa. Each 1% of volume changes a by 0.34%, b by 0.32% and c by 0.33%, and the angles too.", "The integral of the spin density's size, which is 0.75 μB per atom, changes by −2.05% when squeezed and by +1.94% when stretched, so d ln m/d ln V is 1.00.", "The remaining notes are on the crystal's structure and ground state.", "The crystal's relaxation began in space group Cmcm with 8 atoms in the primitive cell, and didn't keep that symmetry.", "Against the structure on which the magnetic orders were first compared, the lowest one's relaxation strains the crystal by up to 2.1% and shifts atoms by up to 0.25 Å."]}, "run_times": {"this_property": ["r²SCAN relaxation in a fixed cell, 11 runs (16 atoms, 280 k-points, spin-polarised): from 82 s (2 steps) to 4.5 min (6 steps) on 16 vCPUs (Intel Xeon), summing to 32 min."]}}